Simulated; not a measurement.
{"title": "First ligand exchange, on chlorinated α-Al₂O₃(0001), with 5.1 terminal Cl and 5.1 bridging OH per nm²: SiH₂(NEt₂)₂ binds at O–H and loses NEt₂ as HNEt₂", "sort": "first ligand exchange", "process": "Steps of this sort occur in a precursor's half-cycle of atomic layer deposition. These molecules and this surface are one of many combinations that were calculated for comparison, and need not be a working process.", "equation": "O–H* + SiH₂(NEt₂)₂ → O–SiH₂(NEt₂)* + HNEt₂", "notation": "A star marks what is bound to the surface. NEt₂ is diethylamido.", "surface": "chlorinated α-Al₂O₃(0001), with 5.1 terminal Cl and 5.1 bridging OH per nm²", "molecules": ["SiH₂(NEt₂)₂, bis(diethylamino)silane (BDEAS)", "HNEt₂, diethylamine"], "series": [{"series": "on several surfaces: SiH₂(NEt₂)₂ binds at X–H and loses NEt₂ as HNEt₂", "what_changes": "the surface", "here": "chlorinated α-Al₂O₃(0001), with 5.1 terminal Cl and 5.1 bridging OH per nm²"}, {"series": "on chlorinated α-Al₂O₃(0001), with 5.1 terminal Cl and 5.1 bridging OH per nm²: SiH₂L₂ binds at O–H and loses L as HL", "what_changes": "the ligand L", "here": "NEt₂"}], "method": {"slab": "The slab was cut from the bulk crystal, with 4 Al–O₃–Al layers, of which the lowest is held. One HCl was split at each outer Al. Its back has the same ending, which is held too. The cell has r²SCAN+rVV10's own lattice constants. For this record DFT relaxed all but the 49 held atoms of the slab's 168 (Al₅₆H₁₄O₈₄Cl₁₄), in a periodic cell of 12.58 by 12.58 Å at 120° (1.37 nm²) that is 32.5 Å high.", "dft": "Plane-wave PAW DFT in our DFT code, with a cutoff of 540 eV (around which the plane waves fade out), the Γ point alone, Gaussian smearing of 0.01 eV and a dipole correction. Each gas is one molecule in a box, at the same cutoff. Structures were converged on r²SCAN+rVV10's own forces, to 0.03 eV/Å unless a doubt says otherwise, by our optimiser, in which a learned potential only chooses the next point. Each energy is then a single point with a search for lower electronic states, magnetic ones included. The values in HSE06-D3(BJ), rev-vdW-DF2, RPBE and ωB97M-V are such single points on r²SCAN+rVV10's structures, and not those methods' own minima or saddles. RPBE has no dispersion term, so can put a state that dispersion binds, as it does a large adsorbed molecule, far too high.", "search": "Paths were searched with the potential PET-MAD (PET-MAD-S 1.6, learned from r²SCAN without spin), with D3(BJ) added. From 6 choices of reacting atoms it relaxed 224 poses with the bonds half made, tried to climb from 36 of them to saddles, and drove the bonds from 20 other starts, and found 11 paths, repeats included. The choices were of these sorts: at an OH bonded to three Al, with that group's own hydrogen; at an O atom bonded to three Al, with the proton of a neighbour, an OH bonded to three Al. A second learned potential made 178 further searches for saddles and relaxed 200 poses of the adsorbed gas. 5 of the lowest paths were then tried in DFT. The record gives one that runs downhill from the gas if there is one, and otherwise the lowest, preferring those without side reactions. Each saddle has a negative curvature in DFT, and was followed down on both sides. A lower path, or another reaction altogether, may exist. Any barrier between the gas and the path's start wasn't searched for in DFT.", "zero_point_terms": "They are harmonic, from the vibrations of 16 atoms at and around the reacting bonds, with all the others held. Each is for r²SCAN+rVV10's own states, and needn't suit a method whose value is between others. None is given for a value whose free molecule isn't wholly among those atoms.", "warnings": "The optimiser's points go through the program's interface for dynamics, which can warn of a trajectory's energy whenever the search jumps to an unrelated structure. A real change of electronic state at a given structure shows against its single point, and is then listed as a doubt."}, "known_errors": ["This sort of step missed our check against measurements. Against 4 measured apparent activation energies, of silanes with silica's OH and of water with Al–CH₃, with zero-point terms added, r²SCAN+rVV10 was off by 0.27 eV on average (31% of their mean size), and too low in 2. On the same structures the error was 0.26 eV (30%) in HSE06-D3(BJ), 0.28 eV (33%) in rev-vdW-DF2, 0.48 eV (56%) in RPBE. Of 5 differences over 0.3 eV between those cases, r²SCAN+rVV10 had the right sign in 3, and was off by 0.45 eV (55%) on average. One reference was measured in supercritical CO₂, and one is our slope through two measured rates. No barrier of a metal precursor, or on a nitride, was checked. As a rough test of energies, one molecule's ligand exchanges in r²SCAN+rVV10 released this share of a whole cycle's measured heat, which includes the film's condensation: 72% for Al₂O₃.", "In 97 random steps of this kind, searched with one potential, a second search with twice the tries found a path more than 0.1 eV lower, or one with no barrier, in 16, where barriers averaged 0.9 eV. Three slower ones hadn't ended, and neither search can find a mechanism that wasn't among its routes.", "On our structures, mostly of non-metals, VASP's single points repeated 133 of r²SCAN+rVV10's barriers to 0.008 eV on average (1% of their mean size), and 159 reaction energies to 0.012 eV (1%). A finer k-mesh moved such values by under 0.01 eV on average (under 1%), and by 0.17 eV at most.", "Energies are electronic ones, extrapolated to no smearing, with no zero-point, thermal or entropy terms and no spin–orbit coupling. They hold for this slab and coverage, and the slab's size wasn't varied for this case."], "doubts": ["Some of these results are doubtful; see the notes after them."], "reacting_bonds": {"site_and_mechanism": "at an OH bonded to three Al, with that group's own hydrogen", "bonds_to_form": ["H157–N174", "Si169–O145"], "bonds_to_break": ["O145–H157"], "bonds_free_to_break_or_stay": ["Si169–N174"]}, "outcome": "Three saddles were found on the path. The path's largest rise is from intermediate 4 to the products apart.", "values": [{"quantity": "barrier", "definition": "The energy of saddle 3 less that of intermediate 4. It's the path's largest rise from a minimum to a later saddle. In rev-vdW-DF2, RPBE and ωB97M-V, another of the path's saddles or minima gives a larger value, which is the one given.", "eV": {"r²SCAN+rVV10": 2.23, "HSE06-D3(BJ)": 2.08, "rev-vdW-DF2": 2.23, "RPBE": 3.74, "ωB97M-V": 2.27}, "agreement": "The slab's 4 methods with dispersion span 0.19 eV, or 9% of r²SCAN+rVV10's value.", "zero_point_term_to_add_eV": {"r²SCAN+rVV10": -0.05}}, {"quantity": "saddle's energy from the gas", "definition": "The energy of saddle 1 less that of the reactants apart. It's negative where the saddle lies below the gas's level. In rev-vdW-DF2 and RPBE, another of the path's saddles or minima gives a larger value, which is the one given.", "eV": {"r²SCAN+rVV10": 0.38, "HSE06-D3(BJ)": 0.28, "rev-vdW-DF2": 0.48, "RPBE": 3.19, "ωB97M-V": 0.29}, "agreement": "The slab's 4 methods with dispersion agree on the sign, and span 0.20 eV, or 53% of r²SCAN+rVV10's value. RPBE, without dispersion, has the same sign as r²SCAN+rVV10."}, {"quantity": "reverse barrier", "definition": "The energy of saddle 1 less that of intermediate 4. It's the largest such rise on the way back from the path's end. In rev-vdW-DF2 and RPBE, another of the path's saddles or minima gives a larger value, which is the one given.", "eV": {"r²SCAN+rVV10": 2.39, "HSE06-D3(BJ)": 2.32, "rev-vdW-DF2": 2.35, "RPBE": 3.95, "ωB97M-V": 2.44}, "agreement": "The slab's 4 methods with dispersion span 0.12 eV, or 5% of r²SCAN+rVV10's value.", "zero_point_term_to_add_eV": {"r²SCAN+rVV10": -0.19}}, {"quantity": "largest rise", "definition": "Each method's own largest rise from one state to a later one, between the reactants and the products, among the states that it calculated. In r²SCAN+rVV10 it's from intermediate 4 to the products apart.", "eV": {"r²SCAN+rVV10": 2.42, "HSE06-D3(BJ)": 2.3, "rev-vdW-DF2": 2.32, "RPBE": 3.74, "ωB97M-V": 2.52}, "agreement": "The slab's 4 methods with dispersion span 0.22 eV, or 9% of r²SCAN+rVV10's value."}, {"quantity": "adsorption energy", "definition": "The energy of the adsorbed complex less that of the reactants apart. It's negative where the gas binds, before it reacts. Only places near the reacting sites were searched.", "eV": {"r²SCAN+rVV10": -0.51, "HSE06-D3(BJ)": -0.61, "rev-vdW-DF2": -0.44, "RPBE": 0.6, "ωB97M-V": -0.61}, "agreement": "The slab's 4 methods with dispersion agree on the sign, and span 0.17 eV, or 33% of r²SCAN+rVV10's value. RPBE, without dispersion, has the opposite sign to r²SCAN+rVV10."}, {"quantity": "reaction energy", "definition": "The energy of the products apart less that of the reactants apart. It's negative where the step releases energy. The surface after was relaxed from this path's end, and may not be in its lowest form.", "eV": {"r²SCAN+rVV10": 0.41, "HSE06-D3(BJ)": 0.26, "rev-vdW-DF2": 0.44, "RPBE": 1.44, "ωB97M-V": 0.37}, "agreement": "The slab's 4 methods with dispersion agree on the sign, and span 0.18 eV, or 44% of r²SCAN+rVV10's value. RPBE, without dispersion, has the same sign as r²SCAN+rVV10."}, {"quantity": "reaction energy to the lowest product found", "definition": "The same equation's energy, to the lowest product of a separate search over sites and conformers, which a learned potential proposed and DFT relaxed. No path to that product was calculated. This case's series take this value. Its route or site, before it relaxed: with the Si set on three O of the face's, in a search over the places beside its anchor. In it O145 is bonded to Si169, Al120, Al116 and Al152; Si169 is bonded to H170, H171, O145, N189, O134, O133, Al116 and Al148.", "eV": {"r²SCAN+rVV10": -0.32, "HSE06-D3(BJ)": -0.52, "rev-vdW-DF2": -0.21, "RPBE": 1.42, "ωB97M-V": -0.4}, "agreement": "The slab's 4 methods with dispersion agree on the sign, and span 0.31 eV, or 97% of r²SCAN+rVV10's value. RPBE, without dispersion, has the opposite sign to r²SCAN+rVV10."}, {"quantity": "reaction energy before anything leaves", "definition": "The energy of the path's end less that of the reactants apart.", "eV": {"r²SCAN+rVV10": 0.06, "HSE06-D3(BJ)": -0.1, "rev-vdW-DF2": 0.14, "RPBE": 1.83, "ωB97M-V": -0.04}, "agreement": "The slab's 4 methods with dispersion disagree on the sign, and span 0.24 eV. RPBE, without dispersion, has the same sign as r²SCAN+rVV10."}, {"quantity": "desorption energy of what leaves", "definition": "The energy of the products apart less that of the path's end. It includes the surface's relaxation afterwards, and no barrier to it was searched for.", "eV": {"r²SCAN+rVV10": 0.35, "HSE06-D3(BJ)": 0.36, "rev-vdW-DF2": 0.31, "RPBE": -0.39, "ωB97M-V": 0.41}, "agreement": "The slab's 4 methods with dispersion agree on the sign, and span 0.10 eV, or 29% of r²SCAN+rVV10's value. RPBE, without dispersion, has the opposite sign to r²SCAN+rVV10."}], "rate_constants": {"about": "log₁₀ of rates in s⁻¹ over one saddle at one site, by harmonic transition-state theory. Each takes its method's energies, and r²SCAN+rVV10's quantum vibrations of the atoms that the zero-point terms cover, with those under 50 cm⁻¹ raised to that. The spread is that of the methods with dispersion. It isn't the whole error, since tunnelling, other paths, anharmonic motion and the other atoms' entropy are left out. None is given where a barrier is too low for the theory, or from a molecule that the method binds by under 3kT. They haven't been checked against measurements, and aren't rates of growth or etching.", "tables": [{"of": "Backwards from intermediate 4 over saddle 1. The molecule can desorb instead, so this doesn't rank gases by how readily they react. In RPBE another saddle or minimum gives a larger rise, so there the step is probably slower.", "rates": [{"celsius": 100, "log10_per_second": {"r²SCAN+rVV10": -16.9, "HSE06-D3(BJ)": -16.0, "rev-vdW-DF2": -16.2, "RPBE": -33.0, "ωB97M-V": -17.6}, "spread_in_decades": 1.6}, {"celsius": 200, "log10_per_second": {"r²SCAN+rVV10": -10.5, "HSE06-D3(BJ)": -9.8, "rev-vdW-DF2": -9.9, "RPBE": -23.2, "ωB97M-V": -11.1}, "spread_in_decades": 1.3}, {"celsius": 300, "log10_per_second": {"r²SCAN+rVV10": -6.3, "HSE06-D3(BJ)": -5.7, "rev-vdW-DF2": -5.9, "RPBE": -16.8, "ωB97M-V": -6.8}, "spread_in_decades": 1.1}, {"celsius": 400, "log10_per_second": {"r²SCAN+rVV10": -3.4, "HSE06-D3(BJ)": -2.9, "rev-vdW-DF2": -3.0, "RPBE": -12.3, "ωB97M-V": -3.8}, "spread_in_decades": 0.9}]}]}, "notes": ["Where two minima follow each other on the path, the saddle between them wasn't located. They can differ in conformation or in bonding."], "states": {"about": "All of these are r²SCAN+rVV10's, unless a key names another method. An atom's number is its place in the cell, and a bonded neighbour is any atom within about 1.3 times the sum of the covalent radii, which at a saddle can be a mere contact. Energies count from the surface before the step, with any arriving gas far away. An imaginary wavenumber is from DFT's curvature along a direction that the optimiser's model gave, so its size is a lower limit. Stiff vibrations are the harmonic ones above 1300 cm⁻¹, of the atoms around the reacting bonds alone. A slab's gap and edges are those of the whole thin slab at its k-points, surface states and underside included, so they aren't the material's own. Where a molecule has no bound empty level, its LUMO is a state of its box. The dipole is the whole cell's, and is positive where its positive end is on top.", "in_order": [{"state": "the surface before the step", "is": "a minimum", "lengths_Å": {"O145–H157": 0.97}, "stiff_vibrations_per_cm": [3631], "bonded_neighbours_Å": {"O145": "H157 0.97, Al152 1.84, Al120 1.93, Al116 2.12", "H157": "O145 0.97"}, "bader_charges_e": {"O145": -1.52, "H157": 0.62}, "gap_eV": {"r²SCAN+rVV10": 5.95, "HSE06-D3(BJ)": 6.88}, "band_edges_from_the_vacuum_eV": {"r²SCAN+rVV10": {"highest_filled": -8.77, "lowest_empty": -2.81}, "HSE06-D3(BJ)": {"highest_filled": -9.45, "lowest_empty": -2.58}}, "dipole_e_Å": -0.01}, {"state": "the arriving gas", "is": "a molecule of SiC₈H₂₂N₂", "lengths_Å": {"Si169–N174": 1.71}, "bonded_neighbours_Å": {"Si169": "H170 1.49, H171 1.49, N174 1.71, N189 1.71", "N174": "C175 1.45, C173 1.46, Si169 1.71"}, "bader_charges_e": {"Si169": 3.02, "N174": -1.55}, "homo_lumo_gap_eV": {"r²SCAN+rVV10": 4.79, "HSE06-D3(BJ)": 5.15}}, {"state": "the adsorbed complex", "is": "a minimum off the path, the lowest that was found with the gas whole, which may lie at another site", "energy_eV": -0.51, "lengths_Å": {"Si169–N174": 1.71, "Si169–Cl164": 3.46, "Si169–Cl167": 3.52}, "bonded_neighbours_Å": {"Cl164": "Al152 2.10", "Cl167": "Al150 2.09", "Si169": "H171 1.49, H170 1.51, N189 1.71, N174 1.71", "N174": "C175 1.46, C173 1.46, Si169 1.71"}, "bader_charges_e": {"Cl164": -0.81, "Cl167": -0.82, "Si169": 3.01, "N174": -1.54, "sum over the atoms from the gas": 0.01}, "gap_eV": {"r²SCAN+rVV10": 2.63, "HSE06-D3(BJ)": 3.51}, "dipole_e_Å": 0.29}, {"state": "the path's start", "is": "a minimum", "energy_eV": -0.43, "lengths_Å": {"H157–N174": 4.77, "Si169–O145": 4.88, "O145–H157": 0.97, "Si169–N174": 1.71}}, {"state": "saddle 1", "is": "a saddle", "energy_eV": 0.38, "lengths_Å": {"H157–N174": 1.54, "Si169–O145": 3.24, "O145–H157": 1.16, "Si169–N174": 1.81}, "angles_deg": {"O145–H157–N174": 164, "Si169–N174–H157": 93, "H157–O145–Si169": 38, "N174–Si169–O145": 56}, "imaginary_wavenumber_per_cm": 780, "bonded_neighbours_Å": {"O145": "H157 1.16, Al152 1.83, Al120 1.98, Al116 2.18", "H157": "O145 1.16", "Si169": "H170 1.47, H171 1.48, N189 1.69, N174 1.81", "N174": "C175 1.49, C173 1.50, Si169 1.81"}, "bader_charges_e": {"O145": -1.58, "H157": 0.56, "Si169": 2.99, "N174": -1.46}, "gap_eV": {"r²SCAN+rVV10": 4.13, "HSE06-D3(BJ)": 5.01}, "dipole_e_Å": 1.01}, {"state": "intermediate 1", "is": "a minimum", "energy_eV": -1.88, "lengths_Å": {"H157–N174": 1.03, "Si169–O145": 4.7, "O145–H157": 4.04, "Si169–N174": 1.94}, "bonded_neighbours_Å": {"O145": "Al152 1.74, Al120 1.80, Al116 1.89", "H157": "N174 1.03", "Si169": "H170 1.46, H171 1.47, N189 1.69, N174 1.94", "N174": "H157 1.03, C175 1.51, C173 1.52, Si169 1.94"}, "bader_charges_e": {"O145": -1.72, "H157": 0.43, "Si169": 2.96, "N174": -1.28}, "gap_eV": {"r²SCAN+rVV10": 5.0, "HSE06-D3(BJ)": 5.64}, "dipole_e_Å": 1.98}, {"state": "intermediate 2", "is": "a minimum", "energy_eV": -1.8, "lengths_Å": {"H157–N174": 1.03, "Si169–O145": 4.98, "O145–H157": 4.26, "Si169–N174": 1.93}}, {"state": "saddle 2", "is": "a saddle", "energy_eV": 0.3, "lengths_Å": {"H157–N174": 1.03, "Si169–O145": 2.06, "O145–H157": 2.65, "Si169–N174": 1.9}, "angles_deg": {"O145–H157–N174": 100, "Si169–N174–H157": 101, "H157–O145–Si169": 57, "N174–Si169–O145": 98}, "imaginary_wavenumber_per_cm": 135, "bonded_neighbours_Å": {"O145": "Al152 1.86, Al120 1.91, Al116 2.23, Si169 2.06", "H157": "N174 1.03", "Si169": "H170 1.47, H171 1.50, N189 1.71, N174 1.90, O145 2.06", "N174": "H157 1.03, C173 1.52, C175 1.53, Si169 1.90"}, "bader_charges_e": {"O145": -1.69, "H157": 0.42, "Si169": 3.02, "N174": -1.3}, "gap_eV": {"r²SCAN+rVV10": 4.69, "HSE06-D3(BJ)": 5.58}, "dipole_e_Å": 1.24, "other_bonds_since_the_reactants": "Al148–H170 and Al152–H171 formed"}, {"state": "intermediate 3", "is": "a minimum", "energy_eV": 0.24, "lengths_Å": {"H157–N174": 1.02, "Si169–O145": 1.8, "O145–H157": 2.83, "Si169–N174": 1.92}, "other_bonds_since_the_reactants": "Al148–H170 and Al152–H171 formed"}, {"state": "intermediate 4", "is": "a minimum", "energy_eV": -2.01, "lengths_Å": {"H157–N174": 1.03, "Si169–O145": 4.7, "O145–H157": 5.38, "Si169–N174": 1.93}, "bonded_neighbours_Å": {"O145": "Al152 1.74, Al120 1.80, Al116 1.88", "H157": "N174 1.03", "Si169": "H170 1.46, H171 1.47, N189 1.68, N174 1.93", "N174": "H157 1.03, C175 1.50, C173 1.50, Si169 1.93"}, "bader_charges_e": {"O145": -1.72, "H157": 0.42, "Si169": 2.96, "N174": -1.28}, "gap_eV": {"r²SCAN+rVV10": 4.94, "HSE06-D3(BJ)": 5.43}, "dipole_e_Å": 2.12}, {"state": "saddle 3", "is": "a saddle", "energy_eV": 0.22, "lengths_Å": {"H157–N174": 1.02, "Si169–O145": 1.82, "O145–H157": 4.18, "Si169–N174": 2.6}, "angles_deg": {"O145–H157–N174": 91, "Si169–N174–H157": 84, "H157–O145–Si169": 27, "N174–Si169–O145": 155}, "imaginary_wavenumber_per_cm": 60, "bonded_neighbours_Å": {"O145": "Al152 1.81, Al120 1.95, Si169 1.82", "H157": "N174 1.02", "Si169": "H170 1.46, H171 1.47, N189 1.69, O145 1.82", "N174": "H157 1.02, C175 1.47, C173 1.48"}, "bader_charges_e": {"O145": -1.73, "H157": 0.36, "Si169": 2.99, "N174": -1.06}, "gap_eV": {"r²SCAN+rVV10": 4.06, "HSE06-D3(BJ)": 4.95}, "dipole_e_Å": 0.94, "other_bonds_since_the_reactants": "Al116–O145 parted"}, {"state": "the path's end", "is": "a minimum", "energy_eV": 0.06, "lengths_Å": {"H157–N174": 1.01, "Si169–O145": 1.74, "O145–H157": 5.02, "Si169–N174": 3.79}, "bonded_neighbours_Å": {"O145": "Si169 1.74, Al152 1.80, Al120 2.03", "H157": "N174 1.01", "Si169": "H170 1.46, H171 1.47, N189 1.68, O145 1.74, Al148 3.05", "N174": "H157 1.01, C173 1.46, C175 1.46"}, "bader_charges_e": {"O145": -1.74, "H157": 0.34, "Si169": 3.03, "N174": -1.04}, "gap_eV": {"r²SCAN+rVV10": 3.2, "HSE06-D3(BJ)": 4.16}, "dipole_e_Å": 0.64, "other_bonds_since_the_reactants": "Al148–Si169 and Al148–H170 formed, and Al116–O145 parted"}, {"state": "the surface after the step", "is": "a minimum", "lengths_Å": {"Si169–O145": 1.73}, "stiff_vibrations_per_cm": [2300, 2391], "bonded_neighbours_Å": {"O145": "Si169 1.73, Al152 1.80, Al120 2.03", "Si169": "H170 1.46, H171 1.47, N189 1.68, O145 1.73"}, "bader_charges_e": {"O145": -1.74, "Si169": 3.02}, "gap_eV": {"r²SCAN+rVV10": 4.33, "HSE06-D3(BJ)": 5.2}, "band_edges_from_the_vacuum_eV": {"r²SCAN+rVV10": {"highest_filled": -6.4, "lowest_empty": -2.08}, "HSE06-D3(BJ)": {"highest_filled": -7.04, "lowest_empty": -1.84}}, "dipole_e_Å": 0.61, "other_bonds_since_the_reactants": "Al148–H170 formed, and Al116–O145 parted"}, {"state": "the leaving gas", "is": "a molecule of C₄H₁₁N", "lengths_Å": {"H157–N174": 1.02}, "bonded_neighbours_Å": {"H157": "N174 1.02", "N174": "H157 1.02, C175 1.45, C173 1.45"}, "bader_charges_e": {"H157": 0.33, "N174": -1.04}, "homo_lumo_gap_eV": {"r²SCAN+rVV10": 5.15, "HSE06-D3(BJ)": 5.58}}]}, "structures": {"about": "Positions in Å of the reacting groups and the atoms that hold them, with the vacuum along +z. The slab is periodic in its plane, so two bonded atoms may be printed a cell apart. The minima and saddles are r²SCAN+rVV10's.", "the path's start": "Al116 -2.73 6.74 13.99; Al120 -0.84 4.58 14.36; O145 -1.18 6.17 15.41; Al148 -3.47 4.18 15.89; Al152 0.17 7.32 15.90; H157 -1.75 6.07 16.19; Si169 -0.28 4.97 20.05; H170 -0.83 4.88 18.66; H171 1.20 5.10 20.02; C172 0.61 7.19 22.77; C173 0.12 7.42 21.34; N174 -0.79 6.39 20.85; C175 -2.21 6.71 20.88; C176 -2.81 6.81 22.27; H177 -0.22 7.10 23.47; H178 1.19 6.27 22.83; H179 1.25 8.01 23.09; H180 -0.38 8.39 21.27; H181 0.99 7.48 20.69; H182 -2.39 7.65 20.33; H183 -2.75 5.93 20.32; H184 -2.37 7.64 22.84; H185 -2.65 5.89 22.83; H186 -3.89 7.00 22.21; C187 -2.93 2.21 20.77; C188 -1.57 2.47 20.14; N189 -0.82 3.53 20.80; C190 -0.34 3.23 22.14; C191 0.81 2.23 22.18; H192 -3.52 3.13 20.81; H193 -2.84 1.82 21.79; H194 -3.49 1.47 20.19; H195 -0.99 1.53 20.13; H196 -1.70 2.75 19.10; H197 -0.02 4.18 22.60; H198 -1.17 2.88 22.77; H199 0.51 1.26 21.78; H200 1.65 2.59 21.59; H201 1.15 2.07 23.21", "saddle 1": "Al116 -2.72 6.73 14.13; Al120 -0.85 4.64 14.44; O145 -1.18 6.22 15.58; Al148 -3.49 4.07 15.90; Al152 0.25 7.33 15.89; H157 -1.70 6.30 16.62; Si169 -0.94 5.16 18.63; H170 -1.37 4.13 17.66; H171 0.41 5.66 18.34; C172 -1.06 8.24 19.76; C173 -1.70 7.96 18.42; N174 -2.00 6.53 18.11; C175 -3.43 6.26 18.45; C176 -3.88 6.64 19.85; H177 -1.68 7.89 20.59; H178 -0.07 7.77 19.84; H179 -0.91 9.31 19.87; H180 -2.65 8.50 18.36; H181 -1.09 8.40 17.63; H182 -4.06 6.76 17.71; H183 -3.60 5.20 18.34; H184 -3.85 7.72 20.03; H185 -3.28 6.13 20.61; H186 -4.92 6.32 19.96; C187 -2.83 3.10 21.31; C188 -1.64 3.13 20.37; N189 -1.08 4.47 20.18; C190 -0.41 5.07 21.34; C191 0.73 4.23 21.89; H192 -3.65 3.70 20.92; H193 -2.58 3.46 22.31; H194 -3.19 2.07 21.42; H195 -0.85 2.46 20.74; H196 -1.93 2.74 19.40; H197 -0.01 6.04 21.03; H198 -1.15 5.27 22.13; H199 0.37 3.30 22.34; H200 1.44 3.98 21.11; H201 1.25 4.78 22.67", "saddle 2": "Al116 -2.72 6.72 14.14; Al120 -0.85 4.64 14.46; O145 -1.14 6.15 15.60; Al148 -3.48 4.15 15.96; Al152 0.25 7.33 15.97; H157 -2.87 7.33 17.22; Si169 -1.24 5.74 17.62; H170 -2.30 4.78 17.28; H171 0.00 6.58 17.57; C172 -1.05 8.52 19.81; C173 -1.87 8.46 18.55; N174 -2.44 7.12 18.13; C175 -3.55 6.51 18.99; C176 -3.82 7.14 20.33; H177 -1.64 8.40 20.71; H178 -0.24 7.80 19.82; H179 -0.59 9.51 19.84; H180 -2.72 9.14 18.62; H181 -1.27 8.80 17.70; H182 -4.45 6.53 18.38; H183 -3.29 5.46 19.13; H184 -3.98 8.21 20.28; H185 -3.04 6.92 21.06; H186 -4.75 6.69 20.70; C187 -1.92 3.81 20.87; C188 -1.27 3.65 19.50; N189 -0.63 4.86 18.97; C190 0.43 5.41 19.82; C191 1.53 4.46 20.26; H192 -2.70 4.57 20.87; H193 -1.19 4.07 21.64; H194 -2.38 2.86 21.15; H195 -0.52 2.86 19.56; H196 -2.01 3.30 18.78; H197 0.90 6.24 19.29; H198 -0.03 5.85 20.72; H199 1.15 3.58 20.78; H200 2.14 4.12 19.42; H201 2.19 5.00 20.95", "saddle 3": "Al116 -2.80 6.75 13.99; Al120 -0.83 4.64 14.53; O145 -1.02 6.06 15.85; Al148 -3.53 4.20 15.93; Al152 0.27 7.32 15.97; H157 -3.58 7.44 18.86; Si169 -1.63 6.11 17.57; H170 -2.99 5.64 17.31; H171 -1.36 7.55 17.68; C172 -1.74 8.21 21.53; C173 -2.38 8.36 20.17; N174 -2.93 7.11 19.58; C175 -3.75 6.31 20.50; C176 -4.97 7.04 21.07; H177 -2.46 7.93 22.30; H178 -0.93 7.48 21.54; H179 -1.31 9.17 21.82; H180 -3.17 9.12 20.24; H181 -1.65 8.75 19.45; H182 -4.09 5.44 19.95; H183 -3.11 5.95 21.31; H184 -5.63 7.36 20.26; H185 -4.70 7.91 21.66; H186 -5.54 6.36 21.71; C187 -1.82 3.28 20.00; C188 -1.08 3.67 18.73; N189 -0.74 5.10 18.59; C190 -0.10 5.69 19.77; C191 1.29 5.16 20.06; H192 -2.72 3.88 20.15; H193 -1.19 3.38 20.89; H194 -2.12 2.24 19.93; H195 -0.16 3.09 18.70; H196 -1.67 3.37 17.86; H197 -0.05 6.77 19.61; H198 -0.75 5.54 20.64; H199 1.29 4.09 20.27; H200 1.96 5.34 19.22; H201 1.70 5.68 20.93", "the path's end": "Al116 -2.81 6.75 13.96; Al120 -0.83 4.62 14.50; O145 -0.98 6.07 15.91; Al148 -3.53 4.20 15.95; Al152 0.29 7.34 15.94; H157 -4.59 6.80 19.31; Si169 -1.65 6.03 17.52; H170 -2.92 5.33 17.29; H171 -1.81 7.46 17.81; C172 -3.22 6.98 22.35; C173 -3.70 7.48 21.00; N174 -4.29 6.41 20.20; C175 -5.45 5.74 20.80; C176 -6.59 6.65 21.24; H177 -4.05 6.73 23.01; H178 -2.60 6.08 22.24; H179 -2.62 7.74 22.85; H180 -4.38 8.33 21.15; H181 -2.85 7.87 20.43; H182 -5.81 5.02 20.07; H183 -5.09 5.15 21.66; H184 -6.92 7.28 20.42; H185 -6.30 7.30 22.07; H186 -7.44 6.06 21.58; C187 -2.16 3.60 20.30; C188 -1.26 3.81 19.09; N189 -0.94 5.22 18.81; C190 -0.31 5.94 19.92; C191 1.10 5.47 20.22; H192 -3.01 4.29 20.27; H193 -1.62 3.75 21.23; H194 -2.54 2.58 20.29; H195 -0.33 3.25 19.23; H196 -1.73 3.38 18.20; H197 -0.31 7.00 19.69; H198 -0.94 5.82 20.81; H199 1.13 4.42 20.53; H200 1.75 5.59 19.35; H201 1.52 6.06 21.04"}, "notes_on_the_results": {"doubts": ["This path's product lies 0.7 eV above the lowest that was found in r²SCAN+rVV10, so the rise to it is this path's alone, and the step's may be far lower.", "The barrier counts from intermediate 4, in which a bond has already changed, and which lies 1.49 eV below the whole adsorbed gas."]}, "run_times": ["search for the step's paths with the learned potential PET-MAD and D3(BJ) (201 atoms): 9,935 s on 16 vCPUs (Intel Xeon).", "first guesses at the step's saddles with the learned potential PET-MAD and D3(BJ) (201 atoms): 1,466 s on 16 vCPUs (AMD EPYC).", "searches for saddles and their ends with a learned potential, and not DFT, 3 runs (201 atoms): 56 to 392 s each on one shared H100.", "turning groups about their bonds, with no energies: 4 s on 4 vCPUs (AMD EPYC).", "relaxations with a learned potential, and not DFT, 2 runs (185 to 201 atoms): 32 to 61 s each on one shared H100.", "checks of the proposed structures with the learned potential PET-MAD and D3(BJ), 2 runs (201 atoms): 131 to 498 s each on 8 vCPUs (Intel Xeon).", "r²SCAN+rVV10 relaxation in our DFT code, with the learned potential PET-MAD choosing the steps, 11 runs (168 to 201 atoms): 59 to 299 s each on 16 vCPUs (AMD EPYC, Intel Xeon).", "r²SCAN+rVV10 single point in our DFT code, with a search for lower electronic states, 20 runs (168 to 201 atoms): 65 to 422 s each on 16 vCPUs (AMD EPYC, AMD EPYC 9755, Intel Xeon).", "r²SCAN+rVV10 relaxation of a molecule in our DFT code, with the learned potential PET-MAD choosing the steps (33 atoms): 34 s on 16 vCPUs (AMD EPYC).", "r²SCAN+rVV10 single point of a molecule in our DFT code, with a search for lower electronic states (33 atoms): 33 s on 16 vCPUs (AMD EPYC).", "r²SCAN+rVV10 search for saddles and their ends in our DFT code, with the learned potential PET-MAD choosing the steps, 2 runs (201 atoms): 4,258 to 9,653 s each on 16 vCPUs (AMD EPYC, Intel Xeon).", "search for the lowest product with the learned potential PET-MAD and D3(BJ) (201 atoms): 1,392 s on 16 vCPUs (AMD EPYC).", "relaxations with the learned potential PET-MAD and D3(BJ) (185 atoms): 253 s on 16 vCPUs (Intel Xeon).", "r²SCAN+rVV10 relaxation of a molecule in our DFT code, with the learned potential PET-MAD choosing the steps, 2 runs (16 atoms): 45 to 69 s each on 8 vCPUs (AMD EPYC, Intel Xeon).", "r²SCAN+rVV10 single point of a molecule in our DFT code, with a search for lower electronic states, 2 runs (16 atoms): 56 to 89 s each on 8 vCPUs (AMD EPYC, Intel Xeon).", "rev-vdW-DF2 single point in our DFT code, with a search for lower electronic states, 2 runs (168 to 185 atoms): 106 to 137 s each on 16 vCPUs (AMD EPYC, Intel Xeon).", "RPBE single point in our DFT code, with a search for lower electronic states, 2 runs (168 to 185 atoms): 37 to 61 s each on 16 vCPUs (AMD EPYC, Intel Xeon).", "HSE06-D3(BJ) single point in our DFT code, with a search for lower electronic states, 2 runs (168 to 185 atoms): 19 to 35 s each on one H100.", "ωB97M-V single point in our DFT code, with a search for lower electronic states, 2 runs (168 to 185 atoms): 34 to 46 s each on one H100.", "rev-vdW-DF2 single point of a molecule in our DFT code, with a search for lower electronic states (33 atoms): 24 s on 16 vCPUs (AMD EPYC).", "RPBE single point of a molecule in our DFT code, with a search for lower electronic states (33 atoms): 16 s on 16 vCPUs (AMD EPYC).", "HSE06-D3(BJ) single point of a molecule in our DFT code, with a search for lower electronic states (33 atoms): 10 s on one H200.", "ωB97M-V single point of a molecule in our DFT code, with a search for lower electronic states (33 atoms): 15 s on one H200.", "rev-vdW-DF2 single point of a molecule in our DFT code, with a search for lower electronic states (16 atoms): 130 s on 8 vCPUs (Intel Xeon).", "RPBE single point of a molecule in our DFT code, with a search for lower electronic states (16 atoms): 25 s on 8 vCPUs (Intel Xeon).", "HSE06-D3(BJ) single point of a molecule in our DFT code, with a search for lower electronic states (16 atoms): 72 s on 8 vCPUs (Intel Xeon).", "ωB97M-V single point of a molecule in our DFT code, with a search for lower electronic states (16 atoms): 197 s on 8 vCPUs (Intel Xeon).", "rev-vdW-DF2 single points on 8 structures in our DFT code, with a search for lower electronic states (201 atoms): 591 s on 16 vCPUs (AMD EPYC).", "RPBE single points on 8 structures in our DFT code, with a search for lower electronic states (201 atoms): 647 s on 16 vCPUs (AMD EPYC 9755).", "HSE06-D3(BJ) single points on 8 structures in our DFT code, with a search for lower electronic states (201 atoms): 135 s on one H100.", "ωB97M-V single points on 8 structures in our DFT code, with a search for lower electronic states (201 atoms): 311 s on one H100.", "r²SCAN+rVV10 force constants by finite differences in our DFT code, 10 runs (33 to 201 atoms): 472 to 2,270 s each on 16 vCPUs (AMD EPYC, Intel Xeon, Intel Xeon 6975P-C).", "r²SCAN+rVV10 force constants by finite differences in our DFT code (16 atoms): 663 s on 8 vCPUs (Intel Xeon)."]}